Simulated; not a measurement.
{"series": "a molecule that passivates one dangling bond and frees an H atom (at H114, a dangling bond on In, backed by two P and one O) in a stack of Al₂O₃ on In-terminated InP(001), by the molecule", "what_changes": "the molecule", "about": "These values are gathered from the members' own records, and the series may have further members that aren't given here. A pair of members is compared in the methods that have both. The methods disagree on it if two put it in opposite orders, each by more than any stated margin, and it's otherwise too close to tell if one is within that margin. Signs are counted likewise. A percentage is null where the mean size is within the margin. Agreement between methods doesn't show that they're right.", "quantities": [{"quantity": "the barrier from the start, in eV", "methods_and_checks": ["Plane-wave PAW DFT, with waves that fade out about a cutoff of 510 eV and end at 561, the one k-point (¼, ¼, ¼) and 0.01 eV of Gaussian smearing. A learned potential proposed each route, and r²SCAN and HSE06 each relaxed its ends and its elastic band, unless a member's note says otherwise. The other hybrids are single points on HSE06's path, and the other functionals on r²SCAN's. Each member has its own lowest route, so the partner atoms can differ, as well as what the series changes. A route has a start and an end. Each is this route's own local minimum, with the reactants or the products side by side, and their lowest form can lie well under it. A site alone was relaxed once from the clean stack's structure, with no search for lower forms. Against 10 measured activation energies of H₂'s reaction with dangling bonds and of the H's loss, with zero-point terms, HSE06 was 0.35 eV off on average (16% of their size). That missed our marks, but beat predicting no change between like cases. The others' mean misses were: HISS 0.36 eV (17%), r²SCAN 0.39 eV (18%). At the Si and Ge of a channel, its barriers counted from H₂ in the gas were on average 0.33 eV too low (21%), and its energies to free an H atom 0.48 eV too high (18%). Some of the measured barriers count from H₂ dissolved in the oxide, which could move that first error by 0.1 eV (6%) either way. Those are all in Si, SiGe, SiC or SiO₂, and no other material's, passivant's or step's energy was checked. On Al₂O₃ on In-terminated InP(001): The disorder of so small a cell leaves a built-in field of about 0.5 V/nm in the film, in HSE06, which shifts its levels with depth."], "members": [{"member": "HCl", "note": "In HSE06 and r²SCAN the H that is given off ends bonded to P96, and not as a free atom. In HSE06 and r²SCAN the top still has the start's bonds unstretched. They change between other images, where a top of their own wasn't climbed, and could be higher.", "HSE06": 0.64, "HISS": 0.78, "LC-ωPBE": 1.04, "r²SCAN": 0.62, "r²SCAN+rVV10": 0.62, "RPBE": 0.45}, {"member": "HF", "note": "In HSE06 and r²SCAN the H that is given off ends bonded to P96, and not as a free atom. In HSE06 and r²SCAN the program warned that an end may lie above its minimum, which would make the barrier from it too low. In HSE06 the path passes a well of at least 0.37 eV, so it is more than one step, and only one of its tops was climbed. In HSE06 the path dips at least 0.08 eV under its start on that side of the top, so the barrier from that dip is higher. In r²SCAN the path passes a well of at least 0.38 eV, so it is more than one step, and only one of its tops was climbed. In r²SCAN the path dips at least 0.07 eV under its start on that side of the top, so the barrier from that dip is higher.", "HSE06": 1.15, "HISS": 1.2, "LC-ωPBE": 1.07, "r²SCAN": 0.95, "r²SCAN+rVV10": 0.96, "RPBE": 1.04}, {"member": "H₂", "note": "In HSE06 and r²SCAN the H that is given off ends bonded to P96, and not as a free atom.", "HSE06": 1.19, "HISS": 1.2, "LC-ωPBE": 1.16, "r²SCAN": 1.17, "r²SCAN+rVV10": 1.18, "RPBE": 1.27}], "agreement": {"margin": 0.05, "all methods": {"on_each_member's_sign": {"agree": 3, "disagree": 0}, "on_each_pair's_order": {"agree": 1, "disagree": 0, "too_close_to_tell": 2}}, "HISS against HSE06": {"on_each_member's_sign": {"agree": 3, "disagree": 0}, "on_each_pair's_order": {"agree": 2, "disagree": 0, "too_close_to_tell": 1}, "mean_difference": 0.0667, "mean_absolute_difference_as_percent_of_the_mean_size": 6.7, "mean_absolute_difference_in_changes_between_members_as_percent_of_their_mean_size": 23.6}, "LC-ωPBE against HSE06": {"on_each_member's_sign": {"agree": 3, "disagree": 0}, "on_each_pair's_order": {"agree": 1, "disagree": 0, "too_close_to_tell": 2}, "mean_difference": 0.0967, "mean_absolute_difference_as_percent_of_the_mean_size": 17.1, "mean_absolute_difference_in_changes_between_members_as_percent_of_their_mean_size": 87.3}, "r²SCAN against HSE06": {"on_each_member's_sign": {"agree": 3, "disagree": 0}, "on_each_pair's_order": {"agree": 2, "disagree": 0, "too_close_to_tell": 1}, "mean_difference": -0.08, "mean_absolute_difference_as_percent_of_the_mean_size": 8.1, "mean_absolute_difference_in_changes_between_members_as_percent_of_their_mean_size": 32.7}, "r²SCAN+rVV10 against HSE06": {"on_each_member's_sign": {"agree": 3, "disagree": 0}, "on_each_pair's_order": {"agree": 2, "disagree": 0, "too_close_to_tell": 1}, "mean_difference": -0.0733, "mean_absolute_difference_as_percent_of_the_mean_size": 7.4, "mean_absolute_difference_in_changes_between_members_as_percent_of_their_mean_size": 32.7}, "RPBE against HSE06": {"on_each_member's_sign": {"agree": 3, "disagree": 0}, "on_each_pair's_order": {"agree": 2, "disagree": 0, "too_close_to_tell": 1}, "mean_difference": -0.0733, "mean_absolute_difference_as_percent_of_the_mean_size": 12.8, "mean_absolute_difference_in_changes_between_members_as_percent_of_their_mean_size": 49.1}}}, {"quantity": "the top's height over the separated reactants, with the site neutral, any molecule in the gas and any carrier at the band edge of InP, in eV", "methods_and_checks": ["Plane-wave PAW DFT, with waves that fade out about a cutoff of 510 eV and end at 561, the one k-point (¼, ¼, ¼) and 0.01 eV of Gaussian smearing. A learned potential proposed each route, and r²SCAN and HSE06 each relaxed its ends and its elastic band, unless a member's note says otherwise. The other hybrids are single points on HSE06's path, and the other functionals on r²SCAN's. Each member has its own lowest route, so the partner atoms can differ, as well as what the series changes. A route has a start and an end. Each is this route's own local minimum, with the reactants or the products side by side, and their lowest form can lie well under it. A site alone was relaxed once from the clean stack's structure, with no search for lower forms. Against 10 measured activation energies of H₂'s reaction with dangling bonds and of the H's loss, with zero-point terms, HSE06 was 0.35 eV off on average (16% of their size). That missed our marks, but beat predicting no change between like cases. The others' mean misses were: HISS 0.36 eV (17%), r²SCAN 0.39 eV (18%). At the Si and Ge of a channel, its barriers counted from H₂ in the gas were on average 0.33 eV too low (21%), and its energies to free an H atom 0.48 eV too high (18%). Some of the measured barriers count from H₂ dissolved in the oxide, which could move that first error by 0.1 eV (6%) either way. Those are all in Si, SiGe, SiC or SiO₂, and no other material's, passivant's or step's energy was checked. On Al₂O₃ on In-terminated InP(001): The disorder of so small a cell leaves a built-in field of about 0.5 V/nm in the film, in HSE06, which shifts its levels with depth."], "members": [{"member": "HCl", "note": "In HSE06 and r²SCAN the H that is given off ends bonded to P96, and not as a free atom. In HSE06 and r²SCAN the top still has the start's bonds unstretched. They change between other images, where a top of their own wasn't climbed, and could be higher.", "HSE06": 0.71, "HISS": 0.74, "LC-ωPBE": 0.95, "r²SCAN": 0.44, "r²SCAN+rVV10": 0.12, "RPBE": 1.11}, {"member": "HF", "note": "In HSE06 and r²SCAN the H that is given off ends bonded to P96, and not as a free atom. In HSE06 and r²SCAN the program warned that an end may lie above its minimum, which would make the barrier from it too low. In HSE06 the path passes a well of at least 0.37 eV, so it is more than one step, and only one of its tops was climbed. In HSE06 the path dips at least 0.08 eV under its start on that side of the top, so the barrier from that dip is higher. In r²SCAN the path passes a well of at least 0.38 eV, so it is more than one step, and only one of its tops was climbed. In r²SCAN the path dips at least 0.07 eV under its start on that side of the top, so the barrier from that dip is higher.", "HSE06": 0.64, "HISS": 0.6, "LC-ωPBE": 0.46, "r²SCAN": 0.31, "r²SCAN+rVV10": 0.16, "RPBE": 0.91}, {"member": "H₂", "note": "In HSE06 and r²SCAN the H that is given off ends bonded to P96, and not as a free atom.", "HSE06": 1.26, "HISS": 1.24, "LC-ωPBE": 1.2, "r²SCAN": 1.16, "r²SCAN+rVV10": 1.07, "RPBE": 1.52}], "agreement": {"margin": 0.05, "all methods": {"on_each_member's_sign": {"agree": 3, "disagree": 0}, "on_each_pair's_order": {"agree": 2, "disagree": 0, "too_close_to_tell": 1}}, "HISS against HSE06": {"on_each_member's_sign": {"agree": 3, "disagree": 0}, "on_each_pair's_order": {"agree": 3, "disagree": 0}, "mean_difference": -0.01, "mean_absolute_difference_as_percent_of_the_mean_size": 3.4, "mean_absolute_difference_in_changes_between_members_as_percent_of_their_mean_size": 11.3}, "LC-ωPBE against HSE06": {"on_each_member's_sign": {"agree": 3, "disagree": 0}, "on_each_pair's_order": {"agree": 3, "disagree": 0}, "mean_difference": 0.0, "mean_absolute_difference_as_percent_of_the_mean_size": 18.4, "mean_absolute_difference_in_changes_between_members_as_percent_of_their_mean_size": 67.7}, "r²SCAN against HSE06": {"on_each_member's_sign": {"agree": 3, "disagree": 0}, "on_each_pair's_order": {"agree": 3, "disagree": 0}, "mean_difference": -0.233, "mean_absolute_difference_as_percent_of_the_mean_size": 26.8, "mean_absolute_difference_in_changes_between_members_as_percent_of_their_mean_size": 37.1}, "r²SCAN+rVV10 against HSE06": {"on_each_member's_sign": {"agree": 3, "disagree": 0}, "on_each_pair's_order": {"agree": 2, "disagree": 0, "too_close_to_tell": 1}, "mean_difference": -0.42, "mean_absolute_difference_as_percent_of_the_mean_size": 48.3, "mean_absolute_difference_in_changes_between_members_as_percent_of_their_mean_size": 64.5}, "RPBE against HSE06": {"on_each_member's_sign": {"agree": 3, "disagree": 0}, "on_each_pair's_order": {"agree": 3, "disagree": 0}, "mean_difference": 0.31, "mean_absolute_difference_as_percent_of_the_mean_size": 35.6, "mean_absolute_difference_in_changes_between_members_as_percent_of_their_mean_size": 22.6}}}, {"quantity": "the reaction energy between the separated reactants and products, in eV", "methods_and_checks": ["Plane-wave PAW DFT, with waves that fade out about a cutoff of 510 eV and end at 561, the one k-point (¼, ¼, ¼) and 0.01 eV of Gaussian smearing. A learned potential proposed each route, and r²SCAN and HSE06 each relaxed its ends and its elastic band, unless a member's note says otherwise. The other hybrids are single points on HSE06's path, and the other functionals on r²SCAN's. Each member has its own lowest route, so the partner atoms can differ, as well as what the series changes. A route has a start and an end. Each is this route's own local minimum, with the reactants or the products side by side, and their lowest form can lie well under it. A site alone was relaxed once from the clean stack's structure, with no search for lower forms. Against 10 measured activation energies of H₂'s reaction with dangling bonds and of the H's loss, with zero-point terms, HSE06 was 0.35 eV off on average (16% of their size). That missed our marks, but beat predicting no change between like cases. The others' mean misses were: HISS 0.36 eV (17%), r²SCAN 0.39 eV (18%). At the Si and Ge of a channel, its barriers counted from H₂ in the gas were on average 0.33 eV too low (21%), and its energies to free an H atom 0.48 eV too high (18%). Some of the measured barriers count from H₂ dissolved in the oxide, which could move that first error by 0.1 eV (6%) either way. Those are all in Si, SiGe, SiC or SiO₂, and no other material's, passivant's or step's energy was checked. On Al₂O₃ on In-terminated InP(001): The disorder of so small a cell leaves a built-in field of about 0.5 V/nm in the film, in HSE06, which shifts its levels with depth."], "members": [{"member": "HCl", "note": "In HSE06 and r²SCAN the H that is given off ends bonded to P96, and not as a free atom. In HSE06 and r²SCAN the top still has the start's bonds unstretched. They change between other images, where a top of their own wasn't climbed, and could be higher.", "HSE06": 0.72, "HISS": 0.57, "LC-ωPBE": 0.45, "r²SCAN": 0.56, "r²SCAN+rVV10": 0.31, "RPBE": 1.21}, {"member": "H₂", "note": "In HSE06 and r²SCAN the H that is given off ends bonded to P96, and not as a free atom.", "HSE06": 1.77, "HISS": 1.67, "LC-ωPBE": 1.51, "r²SCAN": 1.87, "r²SCAN+rVV10": 1.83, "RPBE": 2.05}], "agreement": {"margin": 0.05, "all methods": {"on_each_member's_sign": {"agree": 2, "disagree": 0}, "on_each_pair's_order": {"agree": 1, "disagree": 0}}, "HISS against HSE06": {"on_each_member's_sign": {"agree": 2, "disagree": 0}, "on_each_pair's_order": {"agree": 1, "disagree": 0}, "mean_difference": -0.125, "mean_absolute_difference_as_percent_of_the_mean_size": 10.0, "mean_absolute_difference_in_changes_between_members_as_percent_of_their_mean_size": 4.8}, "LC-ωPBE against HSE06": {"on_each_member's_sign": {"agree": 2, "disagree": 0}, "on_each_pair's_order": {"agree": 1, "disagree": 0}, "mean_difference": -0.265, "mean_absolute_difference_as_percent_of_the_mean_size": 21.3, "mean_absolute_difference_in_changes_between_members_as_percent_of_their_mean_size": 1.0}, "r²SCAN against HSE06": {"on_each_member's_sign": {"agree": 2, "disagree": 0}, "on_each_pair's_order": {"agree": 1, "disagree": 0}, "mean_difference": -0.03, "mean_absolute_difference_as_percent_of_the_mean_size": 10.4, "mean_absolute_difference_in_changes_between_members_as_percent_of_their_mean_size": 24.8}, "r²SCAN+rVV10 against HSE06": {"on_each_member's_sign": {"agree": 2, "disagree": 0}, "on_each_pair's_order": {"agree": 1, "disagree": 0}, "mean_difference": -0.175, "mean_absolute_difference_as_percent_of_the_mean_size": 18.9, "mean_absolute_difference_in_changes_between_members_as_percent_of_their_mean_size": 44.8}, "RPBE against HSE06": {"on_each_member's_sign": {"agree": 2, "disagree": 0}, "on_each_pair's_order": {"agree": 1, "disagree": 0}, "mean_difference": 0.385, "mean_absolute_difference_as_percent_of_the_mean_size": 30.9, "mean_absolute_difference_in_changes_between_members_as_percent_of_their_mean_size": 20.0}}}]}